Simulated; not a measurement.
{"property": "XPS core-level shifts at a defect", "host": "α-Al₂O₃", "formula": "Al2O3", "space_group": "R-3c", "defect": "C on a site of O next to N on a site of O", "symbol": "C_O–N_O(-1)", "charge": -1, "series": ["Core-level shifts of N in α-Al₂O₃", "Core-level shifts of C in α-Al₂O₃", "Core-level shifts of the host's atoms around a guest on a site of O next to N on a site of O in α-Al₂O₃"], "method": "Every value is calculated by DFT, and not measured, in the plane-wave PAW program VASP 6.6.1. The cell has 190 sites, on a lattice from r²SCAN in our DFT code, with one mean-value k-point, a cutoff of 410 eV and the PAW files Al_GW, C, N and O. The start is the lowest state of this charge in an earlier search of many sites, shapes and spins, in r²SCAN and HSE06. Its relaxation is in the meta-GGA r²SCAN, as a closed shell. That state's bonds, charges and core levels are used to choose at most three atoms, within 5.5 Å of the defect. On that structure, r²SCAN, the screened hybrid HSE06 and the GGA PBEsol give each one's binding energy as the difference of two total energies (ΔSCF), without and with a whole core hole. Its electron leaves the cell, the valence electrons relax, and the atoms and the other core electrons are held. The hole has no spin, and there is no spin–orbit coupling. Such an energy holds a constant of the PAW file, so only its shift is given, from a reference in the same supercell. Our own code aligns each cell with the perfect one by its far atoms' core levels, and takes out the potential of a charged defect's images, as Kumagai and Oba's point charges (Phys. Rev. B 89, 195205) in the crystal's calculated static permittivity. Bader charges are from critic2, with the smooth valence density summed in the whole density's basins, so they can differ from all-electron ones. The warm-ups start from neutral atoms' density, which in a charged cell draws a harmless warning from VASP's mixer (BRMIX).", "definitions": "A positive shift is to a higher binding energy. It's that between two peaks of one sample, with one Fermi level, in the limit of few defects. A defect that moves the Fermi level also moves all the peaks together, which isn't counted. A charged defect's own potential is counted, with no screening by free carriers or by a nearby defect of the other sign. The initial-state part is from the Kohn–Sham core level in the ground state, and the screening part is the rest, which is negative where the electrons screen the hole better than at the reference. The final state is the one that an SCF with a closed shell reached, and there are no satellites, widths or intensities. Few atoms lie beside a dilute defect, so a shift doesn't show that its peak could be seen. A small v is a vacancy.", "lab_check": "This method missed its lab check, whose mark was a mean miss of 25%. On 36 shifts of a host's atom with one or two known bonds changed, r²SCAN's mean miss was 0.63 eV, or 56% of the measured shifts' mean size (59% in HSE06 and 52% in PBEsol). Of the 34 that were measured at 0.3 eV or more, it gave 33 the right sign and 1 almost no shift, but it gave the smaller shift of Si–H in silicon the wrong sign. All are lines of O, C, Si, Ge or As, so no metal's line was checked, and none was measured at a lone defect in a bulk crystal. They are of the same bond at a surface, at an interface or in a film, where its strain, screening and charge differ. Our shift was too large in 13 of the 14 where our defect was charged (mostly O–H), and too small in 15 of the 22 where it was neutral. On 6 shifts between two forms of a guest, mostly in heavily doped or implanted samples, r²SCAN's mean miss was 2.55 eV (89%), with every sign right. Most of that miss is from two shifts in SiO₂ between forms of opposite charge, which it made about 2.5 times too large.", "known_error": "In our tests in r²SCAN, a cell about twice as large moved 35 shifts at 16 charged defects by a mean 0.02 eV (1.5% of their mean size) and at most 0.08, and 12 shifts at 6 neutral ones by a mean 0.04 eV (6%) and at most 0.15, at a deep defect in silicon. A cutoff of 600 eV with harder PAW files for the light elements moved 20 shifts by a mean 0.01 eV (0.7%). Like atoms' core levels in the perfect cells differ by up to 0.04 eV, and mostly by under 0.01, so a shift of under 0.1 eV means little. Searching 61 defects again, with three times the random moves, found a lower state at 7 of their 183 stable charges (4%).", "notes": ["In our tests on a few gas molecules, the frozen core of this PAW file for Al put two Al 2p shifts a mean 0.15 eV (12%) off all-electron ΔSCF's in PySCF."], "lines": [{"line": "N 1s", "atom": "N1", "which": "the defect's own N", "neighbours_in_r²SCAN": "3 Al at 1.83 to 1.91 Å and 1 C at 1.85 Å", "Bader_charge_in_r²SCAN_e": -1.89, "against": "the line of N_O(-1) in the same crystal", "shift_eV": {"r²SCAN": 1.24, "HSE06": 1.26, "PBEsol": 1.25}, "agreement_between_methods": "The three methods agree on the sign. They span 0.02 eV, or 2% of their mean size.", "parts_in_r²SCAN_eV": {"initial_state": 1.81, "screening": -0.57}, "alignment_and_images_included_in_r²SCAN_eV": 0.0, "reference_sites_in_r²SCAN": [{"neighbours": "4 Al at 1.82 to 1.89 Å", "Bader_charge_e": -2.32}]}, {"line": "C 1s", "atom": "C2", "which": "the defect's own C", "neighbours_in_r²SCAN": "1 N at 1.85 Å and 4 Al at 1.90 to 2.08 Å", "Bader_charge_in_r²SCAN_e": -1.94, "against": "the line of C_Al(+1) in the same crystal", "note": "With the hole in the reference the lowest empty level lies only 0.16 eV in r²SCAN and 0.14 eV in PBEsol above the highest filled one, at this k-point. So some charge may have fallen towards that hole, or another final state may lie close by, and this shift is less sure.", "shift_eV": {"r²SCAN": -10.75, "HSE06": -10.96, "PBEsol": -9.91}, "agreement_between_methods": "The three methods agree on the sign. They span 1.05 eV, or 10% of their mean size.", "parts_in_r²SCAN_eV": {"initial_state": -10.04, "screening": -0.71}, "alignment_and_images_included_in_r²SCAN_eV": -0.64, "reference_sites_in_r²SCAN": [{"neighbours": "3 O at 1.30 Å", "Bader_charge_e": 2.31}]}, {"line": "Al 2p", "atom": "Al3", "which": "the Al whose bonds the defect changes most, or one of several such, which is on or near a site of its own, 1.8 Å from the nearest part of the defect", "neighbours_in_r²SCAN": "4 O at 1.82 to 2.29 Å, 1 N at 1.83 Å and 1 C at 1.94 Å", "Bader_charge_in_r²SCAN_e": 2.47, "against": "the line of Al in the perfect crystal", "shift_eV": {"r²SCAN": -1.84, "HSE06": -1.81, "PBEsol": -1.73}, "agreement_between_methods": "The three methods agree on the sign. They span 0.11 eV, or 6% of their mean size.", "parts_in_r²SCAN_eV": {"initial_state": -1.61, "screening": -0.23}, "alignment_and_images_included_in_r²SCAN_eV": -0.34, "reference_sites_in_r²SCAN": [{"neighbours": "6 O at 1.86 to 1.97 Å", "Bader_charge_e": 2.51}]}], "structure_in_r²SCAN": {"shape": "One N lies 0.54 Å from a 4-fold site of O, with 3 Al at 1.83 to 1.91 Å and 1 C at 1.85 Å. One C lies 0.36 Å from a 4-fold site of O, with 1 N at 1.85 Å and 4 Al at 1.90 to 2.08 Å. Those two atoms are 1.85 Å apart.", "largest_force_eV_per_Å": 0.02, "triplet_above_the_closed_shell_at_this_structure_and_k_point_eV": 3.18, "nearest_and_most_shifted_atoms": {"columns": "atom, x, y and z (Å from the defect's middle), Bader charge (e), and initial-state shift (eV; Al 2p, C 1s, N 1s and O 1s) from its own site in the perfect crystal, or for one of the defect's own atoms from its reference", "rows": ["N1 -0.562 -0.036 0.735 -1.89 +1.81", "C2 0.563 0.036 -0.735 -1.94 -10.04", "Al3 0.215 1.584 0.375 +2.47 -1.61", "Al4 0.108 -1.330 1.906 +2.49 -0.81", "Al5 0.016 -1.421 -1.822 +2.46 -1.31", "Al6 -2.207 0.065 -0.237 +2.50 -0.91", "Al7 2.407 -0.009 -0.105 +2.46 -1.14", "Al8 -0.065 1.334 -2.228 +2.48 -0.96", "Al9 -2.382 0.028 2.486 +2.50 -0.07", "O10 -1.542 1.520 -1.087 -1.67 -1.30", "O11 -1.693 -1.537 -1.077 -1.68 -0.71", "O12 1.803 1.366 1.269 -1.68 -0.74", "O13 1.828 -1.298 1.267 -1.68 -0.74", "O14 0.781 2.784 -0.962 -1.69 -0.55", "O15 -3.033 -1.220 1.175 -1.68 -0.33", "O16 -3.010 1.285 1.174 -1.68 -0.23", "Al17 -2.369 2.847 -1.880 +2.50 -0.77"]}, "references": {"C_Al(+1)": "One C lies 0.86 Å from a 6-fold site of Al, with 3 O at 1.30 Å.", "N_O(-1)": "One N lies on a 4-fold site of O, with 4 Al at 1.82 to 1.89 Å."}, "primitive_cell_Å": ["-4.7596 0.0000 0.0000", "2.3798 -4.1219 0.0000", "-2.3798 1.3740 4.3321"], "supercell_matrix": [[-2, -3, -1], [0, 2, -1], [3, 0, -1]], "nearest_image_Å": 12.7}, "run_times": ["r²SCAN relaxation in VASP, with core levels and a triplet's single point, 3 runs (190 atoms): 565 to 694 s each on 16 vCPUs (AMD EPYC).", "r²SCAN relaxation of the perfect cell in VASP, with core levels and Bader charges (190 atoms): 284 s on 16 vCPUs (AMD EPYC).", "r²SCAN single point in VASP, and its Bader charges in critic2, 4 runs (190 atoms): 181 to 243 s each on 16 vCPUs (AMD EPYC, Intel Xeon).", "r²SCAN single points without a core hole and with each, in VASP, from a semilocal warm-up, 5 runs (190 atoms): 305 to 571 s each on 16 vCPUs (AMD EPYC).", "HSE06 single point without a core hole, in VASP, from a semilocal warm-up, 4 runs (190 atoms): 892 to 1,161 s each on 16 vCPUs (AMD EPYC, Intel Xeon).", "HSE06 single point with a core hole, in VASP, from a semilocal warm-up, 7 runs (190 atoms): 793 to 1,529 s each on 16 vCPUs (AMD EPYC, Intel Xeon).", "PBEsol single points without a core hole and with each, in VASP, from a semilocal warm-up, 5 runs (190 atoms): 150 to 361 s each on 16 vCPUs (AMD EPYC).", "PBEsol single point without a core hole, in VASP, from a semilocal warm-up (190 atoms): 63 s on 16 vCPUs (Intel Xeon)."]}